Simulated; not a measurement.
{"formula": "ZnAlAsS", "space_group": "R3m", "property": "electronic permittivity and Born charges", "method": {"name": "HSE06 perturbation theory, with the ions held, on the structure from r²SCAN", "program": "dft", "known_error": "In our tests of HSE06 on 19 crystals without moments, the electronic permittivity was typically 2% from the measured one, and at worst 35% too low."}, "notes": ["Those differ slightly, which adds to the error of any difference between the runs, and can by itself fail a check.", "The indices and the reflectance, at normal incidence, hold well below the gap and above the vibrations, and the polarisability is by Clausius and Mossotti's relation. A single permittivity is a mean over directions, and the single index and the reflectance follow from the mean electronic permittivity. The principal indices are listed lowest first, and the birefringence is their spread.", "Tensors have x along a and y in the plane of a and b, and a Born tensor is that of the atom at its site's listed position, with a row for each direction of the field.", "The structure's stability wasn't tested in HSE06.", "The remaining notes are on the crystal's structure and ground state.", "The gap in r²SCAN is typically 20 to 30% too narrow, by our tests."], "caution": "Some of these results are doubtful; see the notes after them.", "values": {"electronic_permittivity": 6.55, "refractive_index": 2.56, "principal_refractive_indices": [2.541, 2.567, 2.567], "birefringence": 0.026, "reflectance_below_the_gap": 0.192, "electronic_polarisability_Å3_per_formula_unit": 13.2, "electronic_permittivity_tensor": [[6.59, 0, 0], [0, 6.59, 0], [0, 0, 6.46]], "born_charges_e": [{"site": "Zn", "mean": 2.04, "tensor": [[2.0, 0, 0], [0, 2.0, 0], [0, 0, 2.12]]}, {"site": "Al", "mean": 2.25, "tensor": [[2.24, 0, 0], [0, 2.24, 0], [0, 0, 2.26]]}, {"site": "As", "mean": -1.97, "tensor": [[-2.13, 0, 0], [0, -2.13, 0], [0, 0, -1.64]]}, {"site": "S", "mean": -2.32, "tensor": [[-2.12, 0, 0], [0, -2.12, 0], [0, 0, -2.74]]}]}, "structure": {"cell": {"a": 3.932, "c": 19.068}, "sites": [["Zn", "3a", 0, 0, 0], ["Al", "3a", 0, 0, 0.4972], ["As", "3a", 0, 0, 0.8733], ["S", "3a", 0, 0, 0.3762]], "relaxed_in": "r²SCAN", "starting_structure": "a calculated one from the Alexandria database"}, "ground_state": {"method": "r²SCAN", "program": "dft", "energy_above_hull_meV_per_atom": 3, "magnetic_order": "none"}, "notes_on_the_results": {"notes": ["The field's k-mesh was a little too coarse. So HSE06's response is corrected by two thirds of the change that r²SCAN shows from that mesh to a converged one, since HSE06's electronic permittivity changed by about that share in our tests. Uncorrected, the mean electronic permittivity is 6.49."]}, "run_times": {"this_property": ["HSE06 single point (4 atoms, 49 k-points): 4 s on 16 vCPUs (AMD EPYC).", "HSE06 DFPT permittivity and Born charges with their ground state, 2 runs (4 atoms): 85 s (49 k-points) and 3.3 min (196 k-points) on 16 vCPUs (AMD EPYC).", "r²SCAN DFPT permittivity and Born charges with their ground state (4 atoms, 196 k-points): 24 s on 4 vCPUs (AMD EPYC).", "r²SCAN DFPT permittivity and Born charges with their ground state (4 atoms, 196 k-points, 196-point k-mesh for the density and further k-points of its own for the field's response): 17 s on 4 vCPUs (AMD EPYC).", "Together these used 79 vCPU-minutes."]}}